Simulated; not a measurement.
{"formula": "C11H8Cl4N3ORe", "space_group": "P-1", "property": "refractive index and optical absorption", "method": {"name": "r²SCAN+rVV10 by independent particles, moved to HSE06's gap, without excitons, local fields, phonons or spin–orbit coupling", "program": "dft", "known_error": "In our tests on three crystals of molecules or rare-gas atoms the refractive index was 6 to 9% too high, partly because their relaxed cells are denser than the measured ones."}, "notes": ["If p, d or f levels of Re form a band edge, spin–orbit coupling mixes them, which can brighten a weak or forbidden transition, though not one that parity forbids, and can shrink the spread between polarisations.", "The onsets rest on HSE06's gap, which is too narrow in such crystals, and leave out excitons, which lower a real edge and so take back much of that error, or reverse it. In our two tests, that gap lay 0.3 and 0.4 eV above the measured edge of absorption.", "Coordinates of k are in the reciprocal axes of the conventional cell."], "caution": "Some of these results are doubtful; see the notes after them.", "values": {"refractive_index_at_long_wavelengths": 2.06, "electronic_permittivity": 4.31, "refractive_index_at_589_nm": 2.54, "refractive_index_at_589_nm_by_polarisation": {"at 26° from a": 1.9, "at 46° from c": 2.76, "at 26° from b": 2.92}, "birefringence_at_long_wavelengths": 0.519, "birefringence_at_589_nm": 1.019, "abbe_number": null, "onset_of_direct_absorption_at_1_per_μm_eV": 2.03, "onset_above_band_gap_eV": 0.06, "onset_of_direct_absorption_at_10_per_μm_eV": 2.15, "direct_absorption_at_589_nm_per_μm": 9.3, "efficiency_of_an_ideal_solar_cell_0.5_μm_thick_by_direct_absorption_percent": 20.9}, "structure": {"cell": {"a": 6.868, "b": 8.452, "c": 13.128, "alpha": 78.48, "beta": 77.8, "gamma": 71.57}, "sites": [["Re", "2i", 0.0145, 0.4178, 0.252], ["C", "2i", 0.0989, 0.2008, 0.0414], ["C", "2i", 0.1218, 0.1056, 0.1401], ["C", "2i", 0.1541, 0.8537, 0.6056], ["C", "2i", 0.1837, 0.124, 0.9519], ["C", "2i", 0.2288, 0.9339, 0.1495], ["C", "2i", 0.2496, 0.6273, 0.5136], ["C", "2i", 0.2517, 0.948, 0.5231], ["C", "2i", 0.2931, 0.9542, 0.9619], ["C", "2i", 0.317, 0.858, 0.0601], ["C", "2i", 0.3514, 0.7128, 0.4289], ["C", "2i", 0.3535, 0.8754, 0.4338], ["O", "2i", 0.1656, 0.4454, 0.1361], ["N", "2i", 0.0259, 0.1793, 0.234], ["N", "2i", 0.0538, 0.9214, 0.695], ["N", "2i", 0.1551, 0.6949, 0.6017], ["H", "2i", 0.0075, 0.3316, 0.034], ["H", "2i", 0.1642, 0.1946, 0.8747], ["H", "2i", 0.2434, 0.0751, 0.5309], ["H", "2i", 0.2423, 0.5022, 0.5115], ["H", "2i", 0.2435, 0.8617, 0.2268], ["H", "2i", 0.4041, 0.726, 0.066], ["H", "2i", 0.4315, 0.9451, 0.3682], ["H", "2i", 0.4278, 0.6509, 0.3604], ["Cl", "2i", 0.0752, 0.3362, 0.6748], ["Cl", "2i", 0.2863, 0.3186, 0.3541], ["Cl", "2i", 0.3115, 0.481, 0.8022], ["Cl", "2i", 0.4008, 0.8603, 0.8498]], "relaxed_in": "r²SCAN+rVV10", "starting_structure": "a measured one from the Crystallography Open Database"}, "ground_state": {"method": "r²SCAN+rVV10", "program": "dft", "energy_above_hull_meV_per_atom": 297, "magnetic_order": "none"}, "notes_on_the_results": {"notes": ["Every transition is moved up by 0.75 eV, which makes the least direct gap 2.03 eV, as in HSE06. The band gap in HSE06 is 1.98 eV, and without phonons nothing is absorbed between the two.", "The transition across r²SCAN+rVV10's least direct gap, at the zone-boundary point k = (0.5, 0.5, 0), is forbidden or nearly so: its Kane energy 2|p|²/m is under 0.01 eV. No transition at that point up to 3.0 eV higher has a mean Kane energy of 1 eV.", "Some polarisation reaches 1 per μm at 2.03 eV, and at 2.13 eV all of them do, a spread of 0.10 eV. The first polarisation lies at 44° from b and the last at 28° from a, 89° apart.", "Up to 9 eV, the mean ε₂, smoothed by 0.1 eV, has 7 peaks, of which the lowest in energy and the most prominent are 1.9 at 2.2 eV, 3.6 at 2.6 eV, 3.2 at 3.0 eV and 3.4 at 6.0 eV.", "Light of 589 nm lies above the direct gap, so the index there is the real part of a complex one, which we haven't tested and which can change fast with the wavelength. The mean index rises by 0.3027 from 656 to 486 nm, for an Abbe number of 5.0, which doesn't count, since the crystal absorbs at or near those wavelengths.", "The mean indices, the absorption, its onsets and the efficiency are from n and k averaged over the three principal polarisations, whose permittivities are the eigenvalues of the complex tensor. The electronic permittivity is the mean of those eigenvalues in the static limit, and so needn't be the mean index squared. At 589 nm the three polarisations have indices of 1.90, 2.82 and 2.91, and coefficients 4πk/λ of 0.73, 3.7 and 23 per μm. The principal polarisations aren't all linear here, so their indices differ from those of linear ones, which give the birefringence. The onsets that are given for single polarisations are for linear ones, which needn't be these. Where the polarisations differ much, a real film or powder can be far from their mean, depending on its grains' size and orientation.", "Sunlight (AM1.5G) offers 15.1 mA/cm² above the band gap of 1.98 eV, of which a film 500 nm thick on a mirror, with no reflection at its front, absorbs 13.6 by direct transitions. With only the radiative loss of a perfect absorber with that gap, a film's efficiency would be 20.9%.", "The remaining notes are on the crystal's structure and ground state.", "Its volume ends 5% smaller than in the measured structure from which it began. The calculation leaves out thermal and zero-point expansion.", "In our tests on crystals of molecules, so narrow a gap in r²SCAN+rVV10 was typically 25 to 40% narrower than HSE06's."]}, "run_times": {"this_property": ["HSE06 single point with band energies (56 atoms, 18 k-points, bands at 8 k-points): 53 s on 32 vCPUs (Intel Xeon).", "r²SCAN+rVV10 single point with independent-particle optics (56 atoms, 24 k-points, 281 bands, k·p interpolation between the k-points): 1.9 min on 16 vCPUs (Intel Xeon).", "r²SCAN+rVV10 single point with independent-particle optics (56 atoms, 24 k-points, 1 k-point for the optics, 80 empty bands): 30 s on 16 vCPUs (AMD EPYC).", "Together these used 66 vCPU-minutes."]}}